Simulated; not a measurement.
{"kind": "the pinning of a ferroelectric domain wall by a point defect", "material": "Hf₀.₅Zr₀.₅O₂ (ordered, in planes that alternate along c)", "phase": "the polar orthorhombic phase (Pca2₁), with its long axis a, its polar and spacer layers of oxygen stacked along b, and its polar axis c. Its non-polar parent is taken as the cubic fluorite", "condition": "on its own relaxed lattice", "wall": "180° wall on (010), with the tetragonal pattern reversed and the polar layers in register, which is locally Pbca", "domains": "B is A under the operation (a,b,−c) about a cation's site of the cubic fluorite. The tetragonal pattern is the oxygen columns' alternating shift along a.", "route": "As the wall moves, the threefold oxygens pass through the cations' plane, into the next tetrahedron along c. A layer that is half switched shears towards the monoclinic phase, and isn't counted as a form of this wall.", "defect": "N in place of O, with a charge of −1", "site": "at (0.25, 0.75, 0.25) of the non-polar parent's cell. The oxygen's site has 3 cation neighbours in A and 3 in B", "method": "Plane-wave PAW DFT at 0 K, with no applied field and no zero-point energy, in our DFT code, whose builds are named with the runs below. The main method is r²SCAN+rVV10, on whose forces the structures were relaxed. The periodic cell has 168 sites and two walls, and is 35 Å long. Its vectors are held at the clean cell's, midway through a step. The defect repeats every 7.3 Å along the wall, one to 53 Å², and every energy is for that area. A uniform background balances its charge, with no correction. Its images make a charged sheet, whose field can attract a wall that is more polarisable than a domain. One wall was put at 4 places, 5.0 Å apart. At each, the defect began on its own site, wherever the switching had carried that, and its diffusion wasn't searched. Deep in a domain the defect lies 12.6 Å or more from either wall. Each time DFT relaxed it, the learned potential PET-MAD then relaxed 11 shaken copies, and DFT tried the lowest other forms that it found, and those from the wall's other places, if any. PET-MAD also relaxed up to 12 starts each time with one nearby oxygen moved by about 1 Å. DFT tried up to three low forms from those, and any like forms from the other places, short of a hop, which lowered none of the structures. Switching carries the defect along, and a wall that leaves it behind wasn't calculated. A wall's stated distance leaves out any slide or lean of under a fifth of a step. At its lowest place, the host's moves and any empty site count from a clean cell whose wall lies only about there, which can shift them by 0.1 Å or more. A climbing elastic band joins each place to the next. It began on the clean wall's path, and on another too where PET-MAD found a lower one from other orders of the moving rows. The values in r²SCAN, PBEsol, LDA and HSE06 are single points on the main method's structures, stretched to each one's own lattice, which tend to agree better than separate relaxations would. Our DFT code's energies are on a shifted 2×2×1 k-mesh, at a cutoff of 540 eV (510 in HSE06). Its search for lower electronic states was on for each of those points, which were closed shells, without spin.", "numerical_checks": "For 55 cases in AlN, GaN and ZnO, a cell of 1.5 or 2 times the area, with longer columns, changed 54 bindings by 0.012 eV on average (7% of their mean size, and 0.15 eV at most, though some under 0.04 eV rose by half or more), and one by 0.22 eV, or 46% (GaN's N vacancy with a charge of +3, which took another form in the wider cell). But the barrier through the defect, less the clean wall's, fell in 46 of the 47 that have one, on average by about 100% of its mean size, and in nine enough to change its sign. For three defects in PbTiO₃, at 2.25 times the area, those two changes were 27% and 87%. For six at HfO₂'s Pbca wall, at twice the area, they were 7% and 104%, and for a charged vacancy the second changed sign. At another of HfO₂'s (010) walls three bindings fell by 8 to 38%, most for a charged vacancy that had held the wall partway through a step. So barriers, and such bindings, hold only for the cell that is named. Other walls of fluorites, and the niobates, hadn't been compared so. In 16 cases VASP's bindings on the same structures differed by 4% on average. Three times as many shaken copies changed none of 15 defects in AlN, HfO₂ and PbTiO₃ by over 1 meV, but shakes can miss a lower form altogether. Only fluorites can have had such starts, and the method says if they did. ", "series": ["The 180° wall on (010), with the tetragonal pattern reversed and the polar layers in register, which is locally Pbca, moving so that the threefold oxygens pass through the cations' plane, into the next tetrahedron along c, in Hf₀.₅Zr₀.₅O₂ (ordered, in planes that alternate along c), on its own relaxed lattice, with a defect at (0.25, 0.75, 0.25) of the non-polar parent's cell, in a supercell of 168 sites, changing the defect", "The 180° wall on (010), with the tetragonal pattern reversed and the polar layers in register, which is locally Pbca, moving so that the threefold oxygens pass through the cations' plane, into the next tetrahedron along c, in Hf₀.₅Zr₀.₅O₂ (ordered, in planes that alternate along c), with N in place of O, with a charge of −1, at (0.25, 0.75, 0.25) of the non-polar parent's cell, changing the biaxial strain", "The 180° wall on (010), with the tetragonal pattern reversed and the polar layers in register, which is locally Pbca, moving so that the threefold oxygens pass through the cations' plane, into the next tetrahedron along c, with N in place of O, with a charge of −1, at (0.25, 0.75, 0.25) of the non-polar parent's cell, in a supercell of 168 sites, changing the crystal"], "lab_check": "No measured wall energy, barrier or binding energy was found for HfO₂ or ZrO₂, so these values are unchecked. Of the first twelve 180° walls calculated in Hf₀.₅Zr₀.₅O₂, the main method's lowest is the one that is locally Pbca, which is the one that has been imaged (PMC8814215). That is a weak test, since earlier calculations agree. A preprint's line scans find more La at two of HfO₂'s walls than in the domains (arXiv:2603.15041), and our mark, set beforehand, was that La paired with a vacancy binds by over 0.05 eV at more than half of the walls. It does so at four of the six that were calculated, one of them by only 0.07 eV, and the other two give no binding, since the vacancy hops. That too is weak, as it tests only a sign, and our rule for telling a hop was settled after those runs.", "frame": "The wall lies in the xy plane, with the domain A above it and B below, and a step moves it upwards, so that B grows. From the non-polar parent, A's cations are shifted against its anions towards +x, and B's towards −x, and at a 90° wall both towards +z as well. A row is a line of atoms along x.", "meanings": "The binding energy is how far the lowest of the wall's places lies below the defect deep in the domain that it prefers. It's about zero or negative for a defect that repels the wall. It's counted from the named site, and another may be far lower even in a domain. The highest climb is the largest rise from any place to a later one as the wall passes, where steps beyond those calculated are taken to have the clean barrier.", "binding_energy_eV": {"r²SCAN+rVV10": 0.046, "r²SCAN": 0.05, "PBEsol": 0.045, "LDA": 0.042, "HSE06": 0.054}, "energy_deep_in_B_less_that_deep_in_A_eV": {"r²SCAN+rVV10": 0.0, "r²SCAN": 0.0, "PBEsol": 0.0, "LDA": 0.001, "HSE06": 0.0}, "clean_wall's_barrier_eV": {"r²SCAN+rVV10": 0.743, "r²SCAN": 0.774, "PBEsol": 0.729, "LDA": 0.766, "HSE06": 0.849}, "barrier_of_the_step_through_the_defect_upwards_and_downwards_eV": {"r²SCAN+rVV10": [0.74, 0.789], "r²SCAN": [0.78, 0.835], "PBEsol": [0.729, 0.777], "LDA": [0.755, 0.798], "HSE06": [0.854, 0.912]}, "highest_climb_to_pass_the_defect_upwards_and_downwards_eV": {"r²SCAN+rVV10": [0.789, 0.818], "r²SCAN": [0.824, 0.859], "PBEsol": [0.774, 0.806], "LDA": [0.809, 0.837], "HSE06": [0.903, 0.942]}, "agreement": "The methods agree on the sign of the defect's binding energy to the wall, and span 22% of the largest value. The methods agree on the sign of the barrier of the step through the defect, as the mean of its two directions, less the clean wall's, and span 71% of the largest value. The methods agree on the sign of the highest climb to pass the defect, in the harder direction, less the clean wall's barrier, and span 23% of the largest value.", "as_the_wall_passes": {"states": ["defect deep in A", "wall 7.5 Å below the defect", "top of band 1", "wall 2.5 Å below the defect", "top of band 2", "wall 2.5 Å above the defect", "top of band 3", "wall 7.5 Å above the defect", "defect deep in B"], "energies_eV": {"r²SCAN+rVV10": [0.0, 0.001, 0.773, 0.003, 0.743, -0.046, 0.724, -0.006, 0.0], "r²SCAN": [0.0, 0.002, 0.809, 0.005, 0.785, -0.05, 0.754, -0.007, 0.0], "PBEsol": [0.0, 0.001, 0.76, 0.002, 0.731, -0.045, 0.712, -0.006, 0.0], "LDA": [0.0, 0.001, 0.795, 0.002, 0.756, -0.042, 0.749, -0.004, 0.001], "HSE06": [0.0, 0.002, 0.888, 0.004, 0.858, -0.054, 0.828, -0.007, 0.0]}}, "in_r²SCAN+rVV10": {"clean_wall_energy_mJ_per_m2": -31, "single_domain": {"lattice_Å": {"a": 5.251, "b": 5.039, "c": 5.063}, "change_of_polarisation_as_the_wall_passes_by_Berry_phases_µC_per_cm2": 134.4}, "deep_in_A": {"N in place of O": {"distances_to_the_nearest_counter_ions_Å": [2.0, 2.07, 2.08, 3.2], "Bader_charge": -1.69}, "furthest_move_of_a_host_atom": "O, by 0.08 Å"}, "deep_in_B": {"N in place of O": {"distances_to_the_nearest_counter_ions_Å": [2.0, 2.07, 2.08, 3.2], "Bader_charge": -1.69}, "furthest_move_of_a_host_atom": "O, by 0.08 Å"}, "at_the_lowest_of_the_wall's_places": {"N in place of O": {"distances_to_the_nearest_counter_ions_Å": [2.01, 2.06, 2.1, 3.26], "Bader_charge": -1.69}, "furthest_move_of_a_host_atom": "O, by 0.08 Å"}}, "from_the_last_filled_level_to_the_first_empty_one_on_the_k-mesh_deep_in_A_deep_in_B_and_at_the_lowest_place_eV": {"about": "The charged sheet bends the bands across this cell, which can narrow these by 1 eV or more, and in a squat cell its images can widen them. So they're neither the crystal's gap nor a lone defect's level.", "r²SCAN+rVV10": [3.12, 3.12, 3.16], "HSE06": [3.96, 3.96, 4.01], "with_the_walls_and_no_defect": {"r²SCAN+rVV10": 4.6, "HSE06": 5.72}}, "structure_in_r²SCAN+rVV10": {"about": "The atoms within 3.9 Å of the defect at the lowest of the wall's places, in Å from it.", "atoms": ["N 0.000 0.000 0.000", "Hf 0.676 0.856 -1.685", "Hf 0.650 -1.708 0.943", "Zr -1.827 0.488 0.911", "O -0.612 -0.688 2.423", "O 0.026 -2.643 -0.780", "O 0.026 2.667 -0.786", "O 2.577 -1.305 0.031", "O -2.583 -1.297 -0.006", "O -0.583 -0.707 -2.755", "O -0.630 2.084 1.923", "O -2.543 1.356 -0.801", "O 2.575 1.344 -0.814", "O 1.913 -0.556 2.364", "Zr -1.830 -2.084 -1.722", "O 1.878 1.957 1.899", "Zr 3.166 0.523 0.950", "O 1.936 -0.544 -2.707", "Hf 0.608 0.873 3.255", "Hf 0.638 3.511 0.963", "O -0.572 1.930 -3.122", "O -0.641 -3.182 1.890"]}, "run_times": ["r²SCAN+rVV10 relaxation of the unit cell in our DFT code, with starts or steps proposed by the learned potential PET-MAD, and its Berry phases (12 atoms): 55 s on 8 vCPUs (AMD EPYC).", "r²SCAN+rVV10 relaxations and elastic bands of a clean wall in our DFT code, with starts or steps proposed by the learned potential PET-MAD (84 atoms): 2,424 s on 8 vCPUs (AMD EPYC).", "r²SCAN+rVV10 single points in our DFT code, with a search for lower electronic states (84 atoms): 437 s on 8 vCPUs (AMD EPYC).", "r²SCAN+rVV10 relaxations and elastic bands of the clean wall in the defect's cell, in our DFT code, with starts or steps proposed by the learned potential PET-MAD (168 atoms): 2,375 s on 16 vCPUs (AMD EPYC).", "r²SCAN+rVV10 relaxations of the defect with the wall at one place, in our DFT code, with starts or steps proposed by the learned potential PET-MAD, 6 runs (168 atoms): 159 to 203 s each on 16 vCPUs (AMD EPYC).", "r²SCAN+rVV10 relaxations in our DFT code, where the defect's forms at the wall's places differed, from each other's: 8 s on 16 vCPUs (Intel Xeon).", "a search by the learned potential PET-MAD for forms of the defect with one anion moved far, and r²SCAN+rVV10 relaxations in our DFT code of any low ones, 6 runs: 137 to 182 s each on 16 vCPUs (AMD EPYC, Intel Xeon, Intel Xeon Platinum 8259CL).", "r²SCAN+rVV10 elastic bands of one step of the wall, in our DFT code, with starts or steps proposed by the learned potential PET-MAD, 3 runs (168 atoms): 712 to 821 s each on 16 vCPUs (AMD EPYC).", "r²SCAN+rVV10 single points in our DFT code, with a search for lower electronic states, 2 runs (168 atoms): 890 to 1,023 s each on 16 vCPUs (AMD EPYC).", "r²SCAN relaxation of the unit cell in our DFT code, with starts or steps proposed by the learned potential PET-MAD, and its Berry phases (12 atoms): 61 s on 8 vCPUs (AMD EPYC).", "r²SCAN single points in our DFT code, with a search for lower electronic states, 2 runs (168 atoms): 510 to 971 s each on 16 vCPUs (AMD EPYC).", "PBEsol relaxation of the unit cell in our DFT code, with starts or steps proposed by the learned potential PET-MAD, and its Berry phases (12 atoms): 62 s on 8 vCPUs (AMD EPYC).", "PBEsol single points in our DFT code, with a search for lower electronic states, 2 runs (168 atoms): 117 to 247 s each on 16 vCPUs (AMD EPYC).", "LDA relaxation of the unit cell in our DFT code, with starts or steps proposed by the learned potential PET-MAD, and its Berry phases (12 atoms): 55 s on 8 vCPUs (AMD EPYC).", "LDA single points in our DFT code, with a search for lower electronic states, 2 runs (168 atoms): 130 to 246 s each on 16 vCPUs (AMD EPYC).", "HSE06 relaxation of the unit cell in our DFT code, with starts or steps proposed by the learned potential PET-MAD (12 atoms): 60 s on 8 vCPUs (AMD EPYC).", "HSE06 single points in our DFT code, with a search for lower electronic states, 2 runs (168 atoms): 93 to 175 s each on one H200."]}